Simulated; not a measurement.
{"formula": "Ca8Pd2Sb", "space_group": "C2/m", "property": "electric field gradients and quadrupole couplings", "method": {"name": "r²SCAN", "program": "our DFT code", "known_error": "In our tests on 74 crystals, 83 quadrupole couplings of various elements lay typically 10% from the measured ones, and within 25% four times in five, though small ones can be far off."}, "notes": ["The gradients are for atoms at rest. Vzz is the tensor's principal value of largest size. A coupling is the size of eQVzz/h, for the isotope's tabulated quadrupole moment Q (Stone, IAEA, INDC(NDS)-0833, 2021). A site's number counts its element's sites in the structure's order.", "Spin–orbit coupling is left out, which can move the gradients at and beside Sb. In our tests it moved some heavy elements' by next to nothing, and Bi's in Bi₂Se₃ by over half.", "The gradient at Pd is what is left of large parts that cancel. In our repeats of gradients over 0.3 × 10²¹ V/m² that passed our other checks, our DFT code's and VASP's sizes differed by over a quarter at 3 of 36 sites of Pd and 12 of 55 of Pt."], "caution": "Some of these results are doubtful; see the notes after them.", "structure": {"cell": {"a": 9.24, "b": 13.602, "c": 5.628, "beta": 104.05}, "sites": [["Ca", "4g", 0, 0.2411, 0], ["Ca", "4i", 0.3785, 0, 0.1972], ["Ca", "8j", 0.1988, 0.1339, 0.5867], ["Pd", "4h", 0, 0.3141, 0.5], ["Sb", "2a", 0, 0, 0]], "relaxed_in": "r²SCAN", "starting_structure": "a calculated one from the Alexandria database"}, "values": {"sites": {"Ca1": {"Vzz_1e21_V_per_m2": 2.73, "asymmetry": 0.85, "isotope": "43Ca", "quadrupole_coupling_size_MHz": 2.69, "highest_NQR_line_MHz": 0.532}, "Ca2": {"Vzz_1e21_V_per_m2": 2.05, "asymmetry": 0.18, "isotope": "43Ca", "quadrupole_coupling_size_MHz": 2.02, "highest_NQR_line_MHz": 0.432}, "Ca3": {"Vzz_1e21_V_per_m2": -2.98, "asymmetry": 0.64, "isotope": "43Ca", "quadrupole_coupling_size_MHz": 2.94, "highest_NQR_line_MHz": 0.602}, "Pd": {"Vzz_1e21_V_per_m2": -3.56, "asymmetry": 0.25, "isotope": "105Pd", "quadrupole_coupling_size_MHz": 56.7, "highest_NQR_line_MHz": 16.8}, "Sb": {"Vzz_1e21_V_per_m2": 14.3, "asymmetry": 0.52, "Vzz_axis": "along c", "isotope": "121Sb", "quadrupole_coupling_size_MHz": 188, "highest_NQR_line_MHz": 53.7}}}, "ground_state": {"method": "r²SCAN", "program": "our DFT code", "energy_above_hull_meV_per_atom": 105, "magnetic_order": "none"}, "notes_on_the_results": {"notes": ["By Löwdin's projections, Sb's p orbital along the axis of Vzz holds 1.35 electrons, and the two across it 1.44 each on average. These counts move charge from anions to cations, so they compare only between sites with like neighbours, and to about 0.03 electron. In our tests an imbalance of under 0.2 electron followed the gradient poorly.", "At Ca1, Ca2, Ca3 and Pd, a coarser mesh of k-points may change the gradient by up to a quarter, or by 0.04 × 10²¹ V/m² where it is small.", "Where the asymmetry is near 1, Vzz's sign and axis say little.", "The remaining notes are on the crystal's structure and ground state.", "The crystal's relaxation began in space group Cm with 11 atoms in the primitive cell, and ended within 0.03 Å of the higher symmetry of space group C2/m."]}, "run_times": {"this_property": ["Our DFT code, r²SCAN single point with electric field gradients, 2 runs (11 atoms): 23 s (588 k-points) and 33 s (288 k-points) on 16 vCPUs.", "Our DFT code, r²SCAN single point (11 atoms, 288 k-points): 54 s on 16 vCPUs (Intel Xeon).", "Together these used 29 vCPU-minutes."]}}